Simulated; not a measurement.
{"formula": "Ba3Ir2Ga", "space_group": "P2_1/c", "property": "orbital make-up of the electronic states", "method": {"name": "r²SCAN, with Löwdin's projections of the states", "program": "our DFT code", "known_error": "In our tests on 61 crystals, our DFT code and VASP agreed within 0.05 eV on a centre and 1 point on a share nine times in ten, but another choice of orbitals often changes a share by 10 to 60% of itself, and typically moves a centre by 0.1 eV, or by 0.3 for an early metal's d and 0.7 for a metal's p."}, "notes": ["Our DFT code projects the states on free atoms' orbitals, made orthogonal by Löwdin's method, and our own script averages over energy, so counts and shares are approximate.", "A shell's centre is the mean energy of the middle 80% of its filled states, over all its element's atoms, and its marks are the means around their 10% and 90% points. Its count includes its share of the bonds, so a formally empty shell has one too.", "Energies are from the Fermi level, and states are counted down to −12 eV, or −17 for Ba 5p, Ga 4s and Ga 4p. A shell may have gaps between its marks, so its centre is a mean and needn't be a level. Weight in a distant band can pull a mark far out, and the centre too.", "Densities of states are of both spins, and are converged to about 5%, except beside narrow peaks and in dips. Those at the Fermi level are averaged over about 0.1 eV, so beside a steep edge they take in its tail.", "The rest of the states lies in shells that aren't named, such as most elements' outer s, or in no orbital, as between the atoms. Most metals' empty p shells aren't projected on, so their neighbours' counts and shares take in part of that weight.", "The empty d shell of Ba is projected on for the shares, and not for the counts.", "The d shell of Ba is wide enough to take in part of the neighbours' states, so its weight at the Fermi level can be too high.", "These states are calculated without spin–orbit coupling, which would split Ba 5p and Ir 5d."], "values": {"filled_shells": {"Ba 5p": {"electrons_per_atom": 6.0, "centre_eV": -13.91, "lower_mark_eV": -14.3, "upper_mark_eV": -13.6}, "Ir 5d": {"electrons_per_atom": 8.4, "centre_eV": -2.21, "lower_mark_eV": -3.6, "upper_mark_eV": -1.0}, "Ga 4s": {"electrons_per_atom": 1.5, "centre_eV": -6.29, "lower_mark_eV": -7.0, "upper_mark_eV": -2.4}, "Ga 4p": {"electrons_per_atom": 2.6, "centre_eV": -2.1, "lower_mark_eV": -5.7, "upper_mark_eV": -0.4}}, "states_at_the_fermi_level_per_eV_per_atom": 0.5, "mean_states_per_eV_per_atom_in_ranges_from_the_fermi_level": {"−1.5 to 0 eV": 0.76, "−0.3 to 0 eV": 0.55, "0 to 0.3 eV": 0.53, "0 to 1.5 eV": 0.76}, "shares_at_the_fermi_level_percent": {"Ba 5d": 37, "Ir 5d": 26, "Ga 4p": 19, "Ga 4s": 1, "the rest": 18}, "states_at_the_fermi_level_per_eV_per_atom_of_its_element": {"Ba 5d": 0.36, "Ir 5d": 0.38, "Ga 4s": 0.035, "Ga 4p": 0.55}}, "structure": {"cell": {"a": 6.54, "b": 12.257, "c": 10.213, "beta": 108.93}, "sites": [["Ba", "4e", 0.1758, 0.2284, 0.3426], ["Ba", "4e", 0.2162, 0.5885, 0.9643], ["Ba", "4e", 0.2898, 0.5422, 0.5873], ["Ir", "4e", 0.2357, 0.5194, 0.2591], ["Ir", "4e", 0.3706, 0.1432, 0.6585], ["Ga", "4e", 0.4047, 0.6963, 0.3155]], "relaxed_in": "r²SCAN", "starting_structure": "a calculated one from the Alexandria database"}, "ground_state": {"method": "r²SCAN", "program": "our DFT code", "energy_above_hull_meV_per_atom": 29, "magnetic_order": "none"}, "notes_on_the_results": {"notes": ["Within 1.5 eV of the Fermi level the density of states, per eV and atom and averaged over about 0.1 eV, is highest (1.61) at −1.40 eV. Within 1.5 eV of the Fermi level it is lowest (0.39) at −0.40 eV."]}, "run_times": {"this_property": ["Our DFT code, r²SCAN single point with density of states, 2 runs (24 atoms, 72 k-points, 462-point k-mesh for the density of states): 3.5 to 4.0 min each on 16 vCPUs.", "Of these, the runs added for the analysis of the shells (methods run: r²SCAN) used 63 vCPU-minutes.", "Of these, the runs added for the analysis of the Fermi level (methods run: r²SCAN) used 55 vCPU-minutes.", "A calculation may also rest on runs that weren't added for it."]}}